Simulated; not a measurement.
{"formula": "Cs3NpO4(OH)2·3H2O", "space_group": "C2/c", "property": "surface energy and band edges", "of": {"face": "(1 0 0)", "termination": "half a plane of CsO, with H at 0.17 Å beneath it as cut"}, "method": {"name": "r²SCAN on a slab, with HSE06 for the band edges that are marked so", "program": "dft", "known_error": "In our tests on ten faces, ionisation energies were on average 0.4 eV off in HSE06 and 0.8 in r²SCAN, and up to 1.1 and 1.7 too low (MgO), and seven faces' affinities 0.3 and 0.4 eV off on average, and up to 0.9 and 1.2; the surface energy is untested."}, "notes": ["The cut leaves half of one plane on each side, and a face that ends in a whole plane can have very different values.", "The slab is bare and stoichiometric. A learned potential (PET-OMat) chose its cut and starting positions, from which r²SCAN relaxed it, with its middle held. A reconstruction may have been missed.", "The remaining notes are on the crystal's structure and ground state.", "Where empty 5f levels set the gap, that in r²SCAN can be far narrower than a hybrid functional's, and we haven't tested it against measurement.", "With spin–orbit coupling a gap in r²SCAN is usually too narrow, so it needn't be nearer the real one than the gap without."], "caution": "Some of these results are doubtful; see the notes after them.", "values": {"surface_energy_J_per_m2": 0.27, "ionisation_energy_eV": 5.19, "electron_affinity_eV": 3.26, "ionisation_energy_hse06_eV": 6.1, "electron_affinity_hse06_eV": 2.27, "gap_at_face_eV": 1.93, "tensile_surface_stress_averaged_over_directions_N_per_m": 0.3, "outer_atoms_move_out_from_slab_middle_A": {"O": -0.17, "Cs": -0.36}}, "structure": {"cell": {"a": 12.582, "b": 11.5, "c": 8.035, "beta": 92.24}, "sites": [["Cs", "4e", 0, 0.0633, 0.25], ["Cs", "8f", 0.1993, 0.4089, 0.4539], ["Np", "4c", 0.25, 0.25, 0], ["O", "4e", 0, 0.5193, 0.25], ["O", "8f", 0.0715, 0.1839, 0.5817], ["O", "8f", 0.0784, 0.3436, 0.9929], ["O", "8f", 0.186, 0.1238, 0.8817], ["O", "8f", 0.2215, 0.1797, 0.2037], ["H", "8f", 0.0139, 0.2424, 0.5647], ["H", "8f", 0.0303, 0.4275, 0.838], ["H", "8f", 0.0592, 0.385, 0.0921], ["H", "8f", 0.097, 0.186, 0.6975]], "relaxed_in": "r²SCAN", "starting_structure": "a calculated one from the Materials Project", "slab": {"atoms": 126, "thickness_A": 18.9, "surface_cell": {"a": 8.03, "b": 11.5, "gamma": 90.0}}}, "ground_state": {"method": "r²SCAN", "program": "dft", "energy_above_hull_meV_per_atom": 0, "magnetic_order": "none"}, "notes_on_the_results": {"notes": ["Relaxing forms new O–H bonds of 0.96 Å in place of severed ones.", "It moves H atoms by up to 2.3 Å, so the values are of a face that has rearranged, and may no longer end as it was cut.", "The band edges in HSE06 rest on its gap for the crystal, of 3.83 eV. Spin–orbit coupling, which is left out, may narrow this gap, as it does those of UO₃'s forms by 0.4 to 1.0 eV (Wei et al., 2025). Without it, HSE06's gaps for four of those are 0.3 to 1.3 eV wider than the measured ones.", "The cut breaks 10.8 Cs–O (3.11 to 3.32 Å) and 2.2 O–H (1.00 Å) bonds per nm², besides 6.5 Cs–O (3.62 Å) contacts and 6.5 H···O (1.70 to 2.15 Å) hydrogen bonds, for the two new faces together.", "The values leave out spin–orbit coupling, which takes the crystal's gap from 1.93 to 1.56 eV, and can move both band edges."]}, "run_times": {"this_property": ["The learned potential PET-OMat, first guess at the structure, which DFT may not use (42 atoms): 16 s on 4 vCPUs (AMD EPYC).", "The learned potential PET-OMat, screening and relaxations of candidate slabs, 6 runs: from 2.5 min (at most 128 atoms, 1 face) to 18 min (at most 128 atoms, 13 faces) on 16 vCPUs, summing to 41 min.", "r²SCAN relaxation in a fixed cell, 8 runs (4 k-points, cell with vacuum): from 5.2 min (84 atoms, 9 steps) to 13 min (126 atoms, 8 steps) on 16 vCPUs (AMD EPYC), summing to 76 min.", "r²SCAN single point, 24 runs: from 8 s (42 atoms, 3×3×3 k-mesh) to 80 min (126 atoms, 49 k-points, cell with vacuum) on 16 vCPUs (AMD EPYC), summing to 4.0 h.", "r²SCAN single point (126 atoms, 9 k-points, cell with vacuum): 4.3 min on 32 vCPUs (Intel Xeon).", "r²SCAN single point with band energies, 5 runs: from 12 s (42 atoms, 18 k-points, bands at 1 k-point) to 7.3 min (126 atoms, 6 k-points, bands at 17 k-points, cell with vacuum) on 16 vCPUs (AMD EPYC), summing to 23 min.", "r²SCAN single point with band energies (42 atoms, 16 k-points, bands at 1 k-point): 36 s on 4 vCPUs (AMD EPYC).", "HSE06 single point, 4 runs: from 1.8 min (42 atoms, 16 k-points) to 40 min (84 atoms, 4 k-points, cell with vacuum) on 32 vCPUs (AMD EPYC), summing to 99 min.", "HSE06 single point (84 atoms, 4 k-points, cell with vacuum): 51 min on 16 vCPUs (AMD EPYC).", "Together these used 170 vCPU-hours.", "These runs were for 7 cuts of its faces together."]}}